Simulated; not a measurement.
{"formula": "LaMg2H7", "space_group": "P4_12_12", "property": "orbital make-up of the electronic states", "method": {"name": "r²SCAN, with Löwdin's projections of the states", "program": "our DFT code", "known_error": "In our tests on 61 crystals, our DFT code and VASP agreed within 0.05 eV on a centre and 1 point on a share nine times in ten, but another choice of orbitals often changes a share by 10 to 60% of itself, and typically moves a centre by 0.1 eV, or by 0.3 for an early metal's d and 0.7 for a metal's p."}, "notes": ["Our DFT code projects the states on free atoms' orbitals, made orthogonal by Löwdin's method, and our own script averages over energy, so counts and shares are approximate.", "A shell's centre is the mean energy of the middle 80% of its filled states, over all its element's atoms, and its marks are the means around their 10% and 90% points. Its count includes its share of the bonds, so a formally empty shell has one too.", "Energies are from the valence-band top, and states are counted down to −12 eV, or −17 for La 5d. A shell may have gaps between its marks, so its centre is a mean and needn't be a level. Weight in a distant band can pull a mark far out, and the centre too.", "The shares of the highest filled and the lowest empty state are means over any states that are degenerate with them. Those within 0.3 eV can differ, since a flatter band nearby can outweigh that state.", "The rest of the states lies in shells that aren't named, such as most elements' outer s, or in no orbital, as between the atoms. Most metals' empty p shells aren't projected on, so their neighbours' counts and shares take in part of that weight.", "The d shell of La is wide enough to take in part of the neighbours' states, so its weight in the filled states can be too high.", "The f shell of La is empty in the free atom, so its count is mixed in from other states, and its weight in the filled states depends much on the projection.", "r²SCAN puts the empty f levels of La too low, so their share of the lowest empty states can be too high.", "The remaining notes are on the crystal's structure and ground state.", "The gap in r²SCAN is typically 20 to 30% too narrow, by our tests."], "values": {"filled_shells": {"La 5d": {"electrons_per_atom": 2.1, "centre_eV": -2.44, "lower_mark_eV": -4.5, "upper_mark_eV": -0.9}, "La 4f": {"electrons_per_atom": 0.2, "centre_eV": -1.02, "lower_mark_eV": -2.7, "upper_mark_eV": -0.3}, "H 1s": {"electrons_per_atom": 1.4, "centre_eV": -2.47, "lower_mark_eV": -5.1, "upper_mark_eV": -0.6}}, "shares_within_0.3_eV_of_the_valence_band_top_percent": {"H 1s": 82, "La 5d": 8, "La 4f": 7, "the rest": 4}, "shares_within_0.3_eV_of_the_conduction_band_bottom_percent": {"La 5d": 56, "La 4f": 19, "H 1s": 5, "the rest": 20}, "shares_of_the_highest_filled_state_percent": {"H 1s": 83, "La 4f": 7, "La 5d": 4, "the rest": 6}, "shares_of_the_lowest_empty_state_percent": {"La 5d": 66, "La 4f": 12, "H 1s": 3, "the rest": 19}}, "structure": {"cell": {"a": 6.334, "c": 9.542}, "sites": [["La", "4a", 0.2285, 0.2285, 0], ["Mg", "8b", 0.023, 0.7375, 0.8993], ["H", "4a", 0.7404, 0.7404, 0], ["H", "8b", 0.0337, 0.9684, 0.3793], ["H", "8b", 0.0635, 0.434, 0.8229], ["H", "8b", 0.1655, 0.699, 0.5059]], "relaxed_in": "r²SCAN", "starting_structure": "a calculated one from the Materials Project"}, "ground_state": {"method": "r²SCAN", "program": "our DFT code", "energy_above_hull_meV_per_atom": 0, "magnetic_order": "none"}, "run_times": {"this_property": ["Our DFT code, r²SCAN single point with density of states (40 atoms, 48 k-points, 486-point k-mesh for the density of states): 39 s on 16 vCPUs (AMD EPYC)."]}}